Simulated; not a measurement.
{"step": "Ru(CO)4* + O* → Ru(CO)3* + CO2*", "covered_by": "O*, 16 in the cell, or 10.1 a nm²", "face": "Ru(0001)", "about": "Part of a network of reactions for the thermal atomic layer deposition of Ru on itself. The slab was cut from the crystal at rev-vdW-DF2's lattice (a = 2.711, c = 4.276 Å), and is 6.4 Å thick, with its lowest 50% of atoms held. In rev-vdW-DF2's tests of this slab with Cl, CO and an adatom, a finer k-mesh than the energies' moved an energy of adsorption by up to 0.01 eV (0.5%), a wider cell (where the site was the same) by 0.01 eV (0.6%), and more held layers by 0.07 eV (3.3%), where the percentages are of those energies' mean size.", "method": "Plane-wave PAW DFT in our DFT code. rev-vdW-DF2 made the structures and vibrations, from starts that learned potentials proposed, and r²SCAN+rVV10, optB88-vdW and RPBE are single points on those structures. optB88-vdW is close kin to rev-vdW-DF2, so their agreement shows little. RPBE has no dispersion, so it binds large fragments too weakly, to the slab and to each other. A star marks what is adsorbed. Energies are electronic, with no zero-point energy unless they say so. PET-MAD ran with D3 dispersion. The slab is Ru100, with its lowest 50 atoms held, in a cell of 1.59 nm² by 25 Å, with a dipole correction. Its k-mesh is 2×2 shifted for structures and 3×3 shifted for energies, which are extrapolated from a Gaussian smearing of 0.2 eV. Each energy had a search for lower electronic states. rev-vdW-DF2's also tested for a magnet, and the other methods have spin only where it found one. In a bond or a structure the slab's atoms are marked (s) and the layer's (l), and z is from the slab's highest atom under the layer alone. Atoms count as bonded within 1.22 times the sum of their covalent radii plus 0.1 Å, and hollows of different stacking aren't told apart. Wavenumbers are with the slab held still, so by the reduced mass the stretch of a bond to one of its atoms is too low, by up to about half where that atom is much the lighter. The layer is held still too, so the stretch of a heavy atom's bond to one of its light atoms can be several times too low. The layer's copies are spectators, and whatever the equation names is added to them. Every structure has that same count, which stay whole on the slab but are arranged anew, and its energy is taken against the layer alone, as its own search arranged it, which needn't be the lowest way. What is added can squeeze the spectators into the rest of a small cell, which can cost more than on a wide face at this coverage. Only a metal atom that is added, bare or in a complex, may bond to spectators, and not if one of its ligands is their like. Any other bond to one counts as another species, and so as another step. Whether such a layer would form, or last at a process's temperature, isn't tested here. Each reactant and product is at its lowest found, in a cell of its own with the whole layer. But Ru(CO)4* was sought by landing the free molecule, so a lower form may lie behind a barrier. A path may pass through such a form, and the values still count from the given one.", "the_layer_alone_in_rev-vdW-DF2": {"copies_by_their_bonds": {"O to 3 Ru": 16}}, "search": "The learned potential PET-MAD began 18 scans and 40 guesses with the bonds half made, tried tops in 112 further arrangements of the spectators, and refined the lowest. DFT tried 2 of its lowest paths, and a lower one may exist. Moves between sites, of the spectators too, are taken to be faster than the step.", "known_errors": ["Against 15 barriers of small molecules on Ru, Rh, Ir and NiAl, derived from measurements (three are those of functionals that match molecular beams, one of them RPBE), the mean absolute error was 0.41 eV (46% of the mean size) in rev-vdW-DF2, 0.50 (55%) in r²SCAN+rVV10, 0.35 (39%) in optB88-vdW and 0.16 (18%) in RPBE. On average rev-vdW-DF2 put the 7 from the gas 0.56 eV (77%) too low, the 5 splittings on the surface 0.29 eV (31%) too low and the 3 recombinations 0.28 eV (22%) too high. In rev-vdW-DF2, 29 differences between them of over 0.2 eV (0.87 on average) were 58% off, and 86% had the right sign. So rev-vdW-DF2 missed our pass mark (0.2 eV and 25%, with differences under 50% off and 85% right in sign). RPBE met it. Trends between faces are barely tested. No measured case had a halogen, a precursor or a large ligand, or was on Mo or a silicide.", "In all 26 whole reactions that were checked against tabulated enthalpies (of metal halides, carbonyls and RuO₄), all four methods put the way from the gaseous precursor to the film too far uphill, by a mean 1.6 to 1.9 eV a molecule (47% to 57% of the mean size). Their spread doesn't show this error, and how it's shared among the steps is unknown.", "That check is of clean faces. Among spectators only two values were checked, water's binding among O on Ru and CO's barrier to burning among O on Rh (with 0.44 of a layer, against the measured 0.5), and the mean absolute error was 0.18 eV (20% of the mean size) in rev-vdW-DF2, 0.33 (37%) in r²SCAN+rVV10, 0.18 (21%) in optB88-vdW and 0.27 (30%) in RPBE. These are too few for a pass.", "A lower arrangement may exist. A fragment that is no step's reactant has seldom had such a start.", "Of 161 random states and tops on covered faces, a search twice as long from another seed found one lower by over 0.1 eV for 29 (18%), by 1.12 eV at most, and only a higher one for 25. It found one for 1 of the 2 that had none.", "In 14 random cases with no spin in the narrower cells, VASP's r²SCAN+rVV10 gave the saddles' heights over their two ends within 0.008 eV of this program's on average (1.0% of their mean size), and 0.04 eV at worst."], "outcome": "The top is a saddle that was converged on DFT's forces, with a negative curvature along its mode. DFT relaxations from its two sides gave the structures before and after it. Those could stop at 0.05 eV/Å, so either may be a shelf and no true minimum. It's the highest point of a path of several stages, not all of which DFT followed.", "top_above_the_reactants_eV": {"covered": {"rev-vdW-DF2": 2.2, "r²SCAN+rVV10": 2.29, "optB88-vdW": 2.07, "RPBE": 2.1, "range": "0.22 eV, 10% of their mean size (0.22 eV without RPBE)"}}, "rates": {"about": "By transition-state theory, at kT/h over the highest in free energy of the top and the two sides, with no tunnelling, diffusion or count of equivalent paths. Where two fragments meet, a constant is per site, and is to be multiplied by both coverages. The adsorbate's atoms vibrate harmonically on a rigid slab, with imaginary modes and those under 50 cm⁻¹ raised to that, which understates the entropy of what is loosely bound. They leave out the layer's own vibrations and the entropy of its arrangements. The products apart have no energy here, so no rise to them is counted.", "°C": [200, 300, 400], "forward": {"rev-vdW-DF2_zero_point_change_to_the_top_eV": -0.02, "rev-vdW-DF2_prefactor_over_the_top_at_300_°C_per_s": "6.6e+13", "log10_rate_constant_per_s": {"rev-vdW-DF2": [-9.5, -5.4, -2.5], "r²SCAN+rVV10": [-10.5, -6.2, -3.2], "optB88-vdW": [-8.1, -4.2, -1.5], "RPBE": [-8.5, -4.5, -1.7], "range": [2.4, 2.0, 1.7], "range_without_RPBE": [2.4, 2.0, 1.7]}}}, "in_rev-vdW-DF2": {"apart": {"Ru(CO)4*": "Ru to 3 Ru; C to 3 Ru (×2); O to 1 Ru", "O*": "O to 3 Ru"}, "along_the_path": {"before": {"eV_against_the_top_on_the_structures_mesh": -1.27, "parting_Ru1–C4_Å": 2.02, "forming_C4–O10_Å": 2.96, "bonded": "Ru to 3 Ru; C to 3 Ru; O to 1 Ru; O to 3 Ru"}, "top": {"eV_against_the_top_on_the_structures_mesh": 0.0, "parting_Ru1–C4_Å": 2.02, "forming_C4–O10_Å": 1.83, "bonded": "Ru to 3 Ru; C to 2 Ru; O to 1 Ru; O to 2 Ru"}, "after": {"eV_against_the_top_on_the_structures_mesh": -0.43, "parting_Ru1–C4_Å": 2.1, "forming_C4–O10_Å": 1.36, "bonded": "Ru to 3 Ru; C to 2 Ru; O to 1 Ru; O to 2 Ru"}}, "at_the_top": {"bonds_to_the_slab_Å": {"Ru1–Ru(s)": [2.73, 2.73, 2.82], "C4–Ru(s)": [2.41, 2.43], "O5–Ru(s)": [2.21], "O10–Ru(s)": [2.02, 2.02]}, "own_bonds_Å": {"Ru1–C2": 1.91, "C2–O3": 1.15, "Ru1–C4": 2.02, "C4–O5": 1.21, "Ru1–C6": 1.93, "C6–O7": 1.14, "Ru1–C8": 1.97, "C8–O9": 1.15}, "bader_charge_e": -0.69, "bader_charges_e": {"Ru1": 0.67, "C2": 0.99, "O3": -1.07, "C4": 0.81, "O5": -1.1, "C6": 1.01, "O7": -1.06, "C8": 0.9, "O9": -1.07, "O10": -0.77}, "work_function_eV": {"the_layer_alone": 6.42, "with_it": 6.08}, "wavenumbers_cm-1": "438i 35 53 59 67 72 85 99 120 146 157 225 328 355 357 387 402 417 423 439 455 481 511 514 542 563 1600 1981 2023 2065", "to_the_nearest_spectators_Å": ["O10–O(l) 2.73", "C8–O(l) 2.95", "O10–O(l) 3.19"], "structure_Å": "Ru1 0.00 0.00 2.18; C2 0.47 -1.51 3.25; O3 0.73 -2.44 3.87; C4 -1.89 -0.65 1.89; O5 -2.73 -1.50 2.06; C6 -0.65 1.20 3.55; O7 -1.06 1.91 4.35; C8 1.77 0.83 2.47; O9 2.68 1.30 2.99; O10 -2.72 0.93 1.45; Ru(s) -0.06 -1.61 -0.14; Ru(s) -1.40 0.69 -0.06; Ru(s) 1.28 0.71 -0.13; Ru(s) -2.76 -1.66 -0.15; Ru(s) -4.05 0.69 -0.05; O(l) -5.39 1.46 1.20; O(l) 3.89 -0.78 1.19; O(l) -1.40 3.82 1.18"}}, "notes": ["Some of the clean face's values are from a cell of another width.", "The clean face's top is no saddle."], "doubts": ["Some of these results are doubtful; see the notes after them."], "notes_on_the_results": {"doubts": ["Ru(CO)4* has a ligand that touches its Ru only by another atom than the usual C, which is 2.72 Å away.", "Ru(CO)4* on the clean face has a ligand that touches its Ru only by another atom than the usual C, which is 2.64 Å away.", "In rev-vdW-DF2 1 of 5 starts of Ru(CO)4* on the clean face didn't stay as they were. The lowest of those became Ru(CO)3* + CO*, 0.22 eV above the given state, which may be short-lived.", "On PET-MAD 18 of 112 starts of Ru(CO)4* on the clean face broke up, so it may split as it lands. Its state is only the lowest that stayed whole.", "Past the top the new bond has formed, but the products are still joined. DFT didn't follow the rest of the way, so the barrier may be too low."]}, "run_times": ["a search for a fragment's layers with the learned potential PET-MAD (137 atoms): 3,325 s on 16 vCPUs (AMD EPYC).", "anneals by molecular dynamics, and relaxations with a learned potential, and not DFT (116 atoms): 103 s on one shared H100.", "relaxations with a learned potential, and not DFT (116 atoms): 1 s on one shared H100.", "rev-vdW-DF2 relaxation of a slab in our DFT code, 4 runs (116 atoms): 72 to 121 s each on 16 vCPUs (AMD EPYC).", "rev-vdW-DF2 single point on a slab in our DFT code, with a search for lower electronic states, 4 runs (116 to 126 atoms): 48 to 847 s each on 16 vCPUs (AMD EPYC).", "a search for a fragment's poses with the learned potential PET-MAD (109 atoms): 1,878 s on 16 vCPUs (AMD EPYC).", "a search for a step's saddles with the learned potential PET-MAD, 2 runs (110 to 126 atoms): 3,461 to 6,338 s each on 16 vCPUs (AMD EPYC).", "a search for a fragment's poses among spectators with the learned potential PET-MAD (125 atoms): 1,060 s on 16 vCPUs (AMD EPYC).", "rev-vdW-DF2 search for a saddle and its ends in our DFT code, with the learned potential PET-MAD choosing the steps (126 atoms): 3,589 s on 16 vCPUs (Intel Xeon).", "r²SCAN+rVV10 single point on a slab in our DFT code, with a search for lower electronic states, 2 runs (116 to 126 atoms): 282 to 372 s each on 16 vCPUs (AMD EPYC).", "optB88-vdW single point on a slab in our DFT code, with a search for lower electronic states, 2 runs (116 to 126 atoms): 92 to 122 s each on 16 vCPUs (AMD EPYC).", "RPBE single point on a slab in our DFT code, with a search for lower electronic states, 2 runs (116 to 126 atoms): 85 to 179 s each on 16 vCPUs (AMD EPYC, Intel Xeon).", "rev-vdW-DF2 force constants of an adsorbate by finite differences in our DFT code, 2 runs (126 atoms): 1,104 to 1,112 s each on 16 vCPUs (AMD EPYC)."]}